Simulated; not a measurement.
{"step": "Mo(NH2)(CO)4* → Mo(NH2)(CO)3* + CO*", "face": "β-Mo₂N(001)", "about": "Part of a network of reactions for the thermal atomic layer deposition of Mo2N on itself. The slab was cut from the crystal at rev-vdW-DF2's lattice (a = 4.244, c = 7.987 Å), and is 10.3 Å thick, with its lowest 67% of atoms held and Mo and N outermost. In rev-vdW-DF2 it had the lowest surface energy of 12 endings with the film's own formula, of 8 low-index faces that aren't polar, each in its smallest cell. In rev-vdW-DF2's tests of this slab with Cl, CO and an adatom, a finer k-mesh than the energies' moved an energy of adsorption by up to 0.03 eV (1.3%), a wider cell (where the site was the same) by 0.01 eV (0.4%), and more held layers by 0.01 eV (0.6%), where the percentages are of those energies' mean size. In rev-vdW-DF2 3.5% of the bulk crystal's phonon modes are imaginary, down to 125i cm⁻¹, so it may distort, though this slab didn't. By that functional's static energies this ending would take up more N wherever the film is stable, so a lone fragment here binds to a face that would probably be partly covered. Vibrations are taken on a rigid slab, so by the reduced mass the stretch of a bond to one of its N, other than H's, can be a quarter or more too low. The film is taken to be this form of the crystal, though it may grow in another, or be amorphous.", "method": "Plane-wave PAW DFT in our DFT code. rev-vdW-DF2 made the structures and vibrations, from starts that learned potentials proposed, and r²SCAN+rVV10, optB88-vdW and RPBE are single points on those structures. optB88-vdW is close kin to rev-vdW-DF2, so their agreement shows little, and RPBE has no dispersion, so it binds large fragments too weakly. A star marks what is adsorbed. Each fragment is alone in its cell on a clean face, where a film that grows is crowded and rough. Energies are electronic, with no zero-point energy unless they say so. The slab is Mo108N54, with its lowest 108 atoms held, in a cell of 1.62 nm² by 27.5 Å, with a dipole correction. Its k-mesh is 2×2 shifted for structures and 2×2 shifted for energies, which are extrapolated from a Gaussian smearing of 0.2 eV. Each energy had a search for lower electronic states. rev-vdW-DF2's also tested for a magnet, and the other methods have spin only where it found one. Wavenumbers are with the slab held still, so by the reduced mass the stretch of a bond to one of its atoms is too low, by up to about half where that atom is much the lighter. Reactants and products are each at their lowest found, and apart, from runs that aren't among those timed here. Atoms count as bonded within 1.22 times the sum of their covalent radii plus 0.1 Å, and hollows of different stacking aren't told apart.", "search": "The learned potential PET-MAD began 18 scans and 40 guesses with the bonds half made, and refined the lowest, which it also tried at 24 other places. Another learned potential climbed from 32 copies of the lowest tops. A second search began from a low pose of Mo(NH2)(CO)4* that DFT had relaxed. DFT tried 3 of the lowest paths, and a lower one may exist. Moves between sites and conformers are taken to be faster than the step. One calculator jumped between all these structures, which is the likely cause of any warning on its trajectory's energy.", "known_errors": ["Against 15 barriers of small molecules on Ru, Rh, Ir and NiAl, derived from measurements (three are those of functionals that match molecular beams, one of them RPBE), the mean absolute error was 0.41 eV (46% of the mean size) in rev-vdW-DF2, 0.50 (55%) in r²SCAN+rVV10, 0.35 (39%) in optB88-vdW and 0.16 (18%) in RPBE. On average rev-vdW-DF2 put the 7 from the gas 0.56 eV (77%) too low, the 5 splittings on the surface 0.29 eV (31%) too low and the 3 recombinations 0.28 eV (22%) too high. In rev-vdW-DF2, 29 differences between them of over 0.2 eV (0.87 on average) were 58% off, and 86% had the right sign. So rev-vdW-DF2 missed our pass mark (0.2 eV and 25%, with differences under 50% off and 85% right in sign). RPBE met it. Trends between faces are barely tested. No measured case had a halogen, a precursor or a large ligand, or was on Mo or a silicide.", "In all 26 whole reactions that were checked against tabulated enthalpies (of metal halides, carbonyls and RuO₄), all four methods put the way from the gaseous precursor to the film too far uphill, by a mean 1.6 to 1.9 eV a molecule (47% to 57% of the mean size). Their spread doesn't show this error, and how it's shared among the steps is unknown.", "A random 162 steps were searched again on PET-MAD alone, about three times as hard and from another seed. In rev-vdW-DF2 its top was over 0.1 eV lower (about 14% of a typical barrier) in 24, and that much higher in 11. Only 10 of the lower ones were converged saddles that lead to the products, and those were at most 0.5 eV lower.", "As a test of the program alone, VASP made r²SCAN+rVV10 single points on the same structures for 1099 steps of smaller fragments without spin. Its barriers differed from our DFT code's by a mean 0.004 eV (0.6% of their mean size), and by at most 0.03."], "outcome": "The top is a saddle that was converged on DFT's forces, with a negative curvature along its mode. DFT relaxations from its two sides gave the structures before and after it. Those could stop at 0.05 eV/Å, so either may be a shelf and no true minimum.", "top_above_the_reactants_eV": {"rev-vdW-DF2": 0.48, "r²SCAN+rVV10": 0.54, "optB88-vdW": 0.5, "RPBE": 0.42, "range": "0.12 eV, 25% of their mean size (0.06 eV without RPBE)"}, "reaction_energy_eV": {"rev-vdW-DF2": 0.0, "r²SCAN+rVV10": 0.12, "optB88-vdW": 0.11, "RPBE": 0.37, "range": "0.37 eV, 247% of their mean size (0.12 eV without RPBE)", "signs": "too near zero to tell"}, "rates": {"about": "By transition-state theory, at kT/h over the highest in free energy of the top and the two sides, with no tunnelling, diffusion or count of equivalent paths. Where two fragments meet, a constant is per site, and is to be multiplied by both coverages. The adsorbate's atoms vibrate harmonically on a rigid slab, with imaginary modes and those under 50 cm⁻¹ raised to that, which understates the entropy of what is loosely bound.", "°C": [200, 300, 400], "forward": {"rev-vdW-DF2_zero_point_change_to_the_top_eV": -0.04, "rev-vdW-DF2_prefactor_over_the_top_at_300_°C_per_s": "2.7e+13", "log10_rate_constant_per_s": {"rev-vdW-DF2": [8.7, 9.6, 10.2], "r²SCAN+rVV10": [8.0, 9.0, 9.7], "optB88-vdW": [8.5, 9.4, 10.1], "RPBE": [9.2, 10.0, 10.6], "range": [1.2, 1.0, 0.9], "range_without_RPBE": [0.7, 0.6, 0.5]}}, "backward": {"rev-vdW-DF2_zero_point_change_to_the_top_eV": 0.06, "rev-vdW-DF2_prefactor_over_the_top_at_300_°C_per_s": "4.1e+13", "log10_rate_constant_per_s": {"rev-vdW-DF2": [7.9, 8.9, 9.7], "r²SCAN+rVV10": [8.4, 9.4, 10.0], "optB88-vdW": [8.9, 9.7, 10.3], "RPBE": [12.4, 12.7, 12.8], "range": [4.5, 3.8, 3.1], "range_without_RPBE": [1.0, 0.8, 0.6]}}}, "in_rev-vdW-DF2": {"apart": {"Mo(NH2)(CO)4*": "Mo to 4 Mo and 1 N; C to 4 Mo; O to 1 Mo (×2); C to 1 Mo (×2); N to 1 Mo", "Mo(NH2)(CO)3*": "Mo to 4 Mo and 1 N; C to 2 Mo (×2); O to 2 Mo (×2); N to 1 Mo", "CO*": "C to 4 Mo; O to 1 Mo"}, "along_the_path": {"before": {"eV_against_the_top_on_the_structures_mesh": -0.1, "parting_Mo1–C8_Å": 2.4, "bonded": "Mo to 4 Mo and 1 N; C to 1 Mo; O to 1 Mo; C to 2 Mo; O to 2 Mo; N to 1 Mo"}, "top": {"eV_against_the_top_on_the_structures_mesh": 0.0, "parting_Mo1–C8_Å": 2.96, "bonded": "Mo to 4 Mo and 1 N; C to 1 Mo; O to 1 Mo; C to 4 Mo; O to 2 Mo; N to 1 Mo"}, "after": {"eV_against_the_top_on_the_structures_mesh": -0.03, "parting_Mo1–C8_Å": 3.21, "bonded": "Mo to 4 Mo and 1 N; C to 1 Mo; O to 1 Mo (×2); C to 4 Mo; N to 1 Mo"}}, "at_the_top": {"bonds_to_the_slab_Å": {"Mo1–N(s)": [2.13], "Mo1–Mo(s)": [2.77, 2.85, 3.26, 3.33], "C6–Mo(s)": [2.32], "O7–Mo(s)": [2.26], "C8–Mo(s)": [2.08, 2.22, 2.39, 2.46], "O9–Mo(s)": [2.24, 2.53], "N10–Mo(s)": [2.18]}, "own_bonds_Å": {"Mo1–C2": 2.02, "C2–O3": 1.16, "Mo1–C4": 1.98, "C4–O5": 1.17, "Mo1–C6": 1.99, "C6–O7": 1.23, "C8–O9": 1.3, "Mo1–N10": 2.26}, "bader_charge_e": -1.72, "bader_charges_e": {"Mo1": 1.32, "C2": 0.82, "O3": -1.1, "C4": 0.7, "O5": -1.12, "C6": 0.42, "O7": -1.17, "C8": -0.03, "O9": -1.09, "N10": -1.16}, "work_function_eV": {"clean": 4.16, "with_it": 4.62}, "d_band_centre_of_the_bonded_atoms_when_clean_eV": -0.32, "largest_move_of_a_slab_atom_Å": 0.25, "wavenumbers_cm-1": "78i 40 50 51 103 114 127 148 154 169 176 261 265 343 371 373 389 419 431 436 446 459 472 504 520 551 572 748 796 1226 1500 1516 1882 1971 3354 3429", "structure_Å": "Mo1 0.00 0.00 1.82; C2 -0.51 -0.48 3.71; O3 -0.81 -0.81 4.78; C4 1.81 0.36 2.51; O5 2.84 0.53 3.05; C6 0.75 -1.84 1.69; O7 1.49 -2.81 1.86; C8 -2.30 -1.53 0.74; O9 -2.89 -2.37 1.53; N10 -0.33 2.24 1.88; H11 -1.19 2.52 2.35; H12 0.43 2.75 2.34; Mo(s) -0.36 -1.70 -0.34; Mo(s) -0.36 2.57 -0.27; N(s) -0.29 0.44 -0.25; Mo(s) -2.54 0.31 -0.21; Mo(s) 1.91 0.45 -0.25; Mo(s) 1.78 -3.69 -0.20; Mo(s) -4.53 -1.72 -0.28; Mo(s) -2.52 -3.70 -0.23"}}, "notes": ["Whatever has over nine atoms other than H is in a wider cell than the rest. Each energy is taken against its own cell's clean slab."], "doubts": ["Some of these results are doubtful; see the notes after them."], "notes_on_the_results": {"doubts": ["Mo(NH2)(CO)4* has a ligand that touches its Mo only by another atom than the usual C, which is 2.97 Å away."]}, "run_times": ["a search for a fragment's poses with the learned potential PET-MAD (174 atoms): 4,039 s on 16 vCPUs (AMD EPYC).", "a search for a step's saddles with the learned potential PET-MAD, 2 runs (174 atoms): 4,682 to 5,314 s each on 16 vCPUs (AMD EPYC, Intel Xeon).", "rev-vdW-DF2 search for a saddle and its ends in our DFT code, with the learned potential PET-MAD choosing the steps, 3 runs (174 atoms): 1,594 to 11,905 s each on 16 vCPUs (AMD EPYC, Intel Xeon).", "rev-vdW-DF2 relaxation of a slab in our DFT code (162 atoms): 446 s on 16 vCPUs (Intel Xeon).", "rev-vdW-DF2 single point on a slab in our DFT code, with a search for lower electronic states, 3 runs (162 to 174 atoms): 73 to 807 s each on 16 vCPUs (AMD EPYC, Intel Xeon).", "r²SCAN+rVV10 single point on a slab in our DFT code, with a search for lower electronic states, 2 runs (162 to 174 atoms): 229 to 398 s each on 16 vCPUs (AMD EPYC).", "optB88-vdW single point on a slab in our DFT code, with a search for lower electronic states, 2 runs (162 to 174 atoms): 88 to 130 s each on 16 vCPUs (Intel Xeon).", "RPBE single point on a slab in our DFT code, with a search for lower electronic states, 2 runs (162 to 174 atoms): 68 to 260 s each on 16 vCPUs (AMD EPYC, Intel Xeon).", "searches for saddles and their ends with a learned potential, and not DFT (174 atoms): 40 s on one shared H100.", "rev-vdW-DF2 force constants of an adsorbate by finite differences in our DFT code, 2 runs (174 atoms): 1,737 to 4,909 s each on 16 vCPUs (AMD EPYC, Intel Xeon)."]}